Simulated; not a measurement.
{"material": "Ta(110) on ZrO₂-ended BaZrO₃(001) (cubic perovskite structure)", "family": "metal films on oxides and halides", "design": {"metal": "Ta(110)", "substrate": "BaZrO3(001):ZrO2"}, "interface": "Ta(110) on ZrO₂-ended BaZrO₃(001) (cubic perovskite structure)", "metal_structure": "bcc", "model": "A clean film on a clean face, at 0 K. It is strained to a common cell with at least six of its atoms to a layer, and never to a smaller one or a multiple of that, even where the two lattices match, so it usually meets the face at many different sites. The work of adhesion is the work to part them, or twice the metal's surface energy if that is less. The contact angle follows from it by the Young–Dupré equation.", "method": "r²SCAN+rVV10 with PAW at 450 eV, in the DFT code. The learned potential PET-MAD searched for the face's reconstruction and the film's placing, and DFT relaxed the lowest that it found, with the ceramic's lower half held and the film's outer layers rigid. There is no dipole correction. Each material's crystal and surface energy, and an insulator's band edges, were calculated once beforehand, and aren't among this design's timed runs.", "check_against_measurements": {"summary": "The work of adhesion was compared with published wetting, mostly read at second hand (Harding 1970, Ogino 1973, Li 1992, Gladkikh 2015, and others). Nearly all is of liquid drops, whose works were divided by 0.78, the median ratio of the liquids' measured tensions to the calculated surface energies. On 46 pairs, changes were 0.73 J/m² off, against 0.84 for predicting none, but changes of substrate alone were no better than predicting none, and Fe, Co and Ni on silica came out about 1 J/m² too low. So the least change is supported only for a change of metal. A single contact angle, fitted to all pairs, does better, at 0.60. Pairs that reacted in the laboratory were left out, though some are allowed here, such as Ti on MgO. The angle was not scored, and the height and the barrier are unchecked. Three pairs that were found later, on Y₂O₃ and BaTiO₃, were missed by 0.4 to 0.6 J/m², and leave those figures nearly as they are. Only 16 of the listed crystals were compared, so the rest are unchecked, as are films of Sb, Bi and compounds.", "properties": {"work of adhesion": {"bar": "missed, with an error in a change of 0.73 J/m² where at most 0.45 was allowed, and 73% of signs right where 80% were needed", "least_change_taken_as_resolved": "0.8 J/m²"}}, "failed": {"a work of adhesion's change between two substrates": "an error in a change of 0.68 J/m², against a bar of 0.45 and 0.60 for predicting no change"}}, "warnings": ["A barrier below about 1 eV may be no barrier at all, since r²SCAN's Fermi level stops near its own conduction edge, which lies up to 0.8 eV below HSE06's."], "work_of_adhesion_J_per_m2": 1.84, "work_to_part_J_per_m2": 1.84, "work_to_part_before_sides_relax_J_per_m2": 3.26, "work_to_part_by_PET_MAD_J_per_m2": 1.56, "given_back_as_sides_relax_J_per_m2": {"film": 0.78, "ceramic": 0.65}, "contact_angle_degrees": 111, "metal_surface_energy_J_per_m2": 2.86, "ceramic_surface_energy_mean_of_both_faces_J_per_m2": 1.36, "first_layer_above_highest_ceramic_atom_angstrom": 2.1, "first_layer_to_nearest_ceramic_atom": {"Ta–Ba": {"least_angstrom": 4.42, "mean_angstrom": 4.77, "film_atoms": 9, "film_atoms_near_the_least": 6, "near_means_within_angstrom": 0.35}, "Ta–O": {"least_angstrom": 2.13, "mean_angstrom": 2.34, "film_atoms": 9, "film_atoms_near_the_least": 8, "near_means_within_angstrom": 0.35}, "Ta–Zr": {"least_angstrom": 2.8, "mean_angstrom": 2.96, "film_atoms": 9, "film_atoms_near_the_least": 9, "near_means_within_angstrom": 0.35}}, "in_the_top_angstrom_of_a_cell_of_the_bare_face": "2 O and 1 Zr", "area_angstrom2": 70.3, "film_principal_strains": [0.039, -0.0205], "angle_as_laid_between_film_shortest_in_plane_bond_and_face_shortest_repeat_degrees": 0.0, "k_mesh": [3, 3, 1], "electron_barrier_with_HSE06_edges_eV": 0.83, "ceramic_HSE06_gap_on_its_mesh_eV": 4.71, "barrier_range_over_the_middle_atoms_eV": 0.62, "barrier_definition": "The bulk's HSE06 conduction edge, lined up on the electrostatic potential at the slab's middle atoms, less the slab's r²SCAN+rVV10 Fermi level. The range is the span of those atoms' line-ups. That span is between single sites of a thin, relaxed slab, and isn't the mean's error. In 173 test designs the innermost atoms alone moved the mean by at most about 0.25 eV.", "bulk_HSE06_and_r2SCAN_edges_seconds_on_16_CPUs": 10, "structure_relaxed_by_PET_MAD": {"cell_angstrom": [[8.387, 0.0, 0.0], [0.0, 8.387, 0.0], [0.0, 0.0, 26.723]], "elements": ["Ba", "Ba", "Ba", "Ba", "O", "O", "O", "O", "Zr", "Zr", "Zr", "Zr", "O", "O", "O", "O", "O", "O", "O", "O", "Ba", "Ba", "Ba", "Ba", "O", "O", "O", "O", "Zr", "Zr", "Zr", "Zr", "O", "O", "O", "O", "O", "O", "O", "O", "Ta", "Ta", "Ta", "Ta", "Ta", "Ta", "Ta", "Ta", "Ta", "Ta", "Ta", "Ta", "Ta", "Ta", "Ta", "Ta", "Ta", "Ta", "Ta", "Ta", "Ta", "Ta", "Ta", "Ta", "Ta", "Ta", "Ta", "Ta", "Ta", "Ta", "Ta", "Ta", "Ta", "Ta", "Ta", "Ta"], "positions_angstrom": [[8.385, 8.383, 5.616], [8.385, 4.19, 5.616], [4.192, 8.383, 5.616], [4.192, 4.19, 5.616], [2.098, 2.1, 5.5], [2.098, 6.294, 5.5], [6.292, 2.1, 5.5], [6.292, 6.294, 5.5], [2.097, 2.097, 7.541], [2.097, 6.29, 7.541], [6.29, 2.097, 7.541], [6.29, 6.29, 7.541], [0.0, 2.097, 7.541], [0.0, 6.29, 7.541], [4.193, 2.097, 7.541], [4.193, 6.29, 7.541], [2.097, 0.0, 7.541], [2.097, 4.193, 7.541], [6.29, 0.0, 7.541], [6.29, 4.193, 7.541], [0.046, 0.02, 9.677], [0.051, 4.185, 9.663], [4.146, 0.012, 9.662], [4.152, 4.176, 9.671], [2.097, 2.096, 9.786], [2.097, 6.289, 9.71], [6.288, 2.095, 9.691], [6.29, 6.29, 9.691], [2.098, 2.106, 12.045], [2.105, 6.291, 11.815], [6.292, 2.102, 11.741], [6.291, 6.289, 11.748], [8.334, 1.576, 11.98], [8.328, 6.769, 11.894], [4.246, 2.626, 11.981], [4.252, 5.816, 11.891], [2.494, -0.037, 12.001], [1.691, 4.239, 11.999], [5.688, 0.026, 11.879], [6.887, 4.173, 11.879], [10.489, 10.487, 14.862], [7.96, 9.709, 14.09], [13.77, 8.468, 13.955], [10.134, 13.01, 14.122], [7.205, 12.502, 13.967], [13.013, 11.266, 14.089], [10.835, 7.967, 14.114], [8.085, 15.227, 14.052], [12.892, 14.134, 14.065], [12.091, 9.444, 16.633], [9.121, 8.593, 16.57], [6.37, 7.683, 16.497], [11.847, 12.377, 16.57], [8.877, 11.524, 16.629], [6.291, 10.485, 16.485], [11.916, 15.101, 16.538], [9.044, 14.255, 16.54], [6.209, 13.286, 16.497], [10.482, 10.483, 18.893], [7.686, 9.551, 18.893], [13.278, 8.619, 18.893], [10.482, 13.278, 18.893], [7.686, 12.347, 18.893], [13.278, 11.415, 18.893], [10.482, 7.688, 18.893], [7.686, 15.142, 18.893], [13.278, 14.21, 18.893], [11.88, 9.551, 21.223], [9.084, 8.619, 21.223], [6.289, 7.688, 21.223], [11.88, 12.347, 21.223], [9.084, 11.415, 21.223], [6.289, 10.483, 21.223], [11.88, 15.142, 21.223], [9.084, 14.21, 21.223], [6.289, 13.278, 21.223]]}, "structure_relaxed_by_DFT": {"cell_angstrom": [[8.387, 0.0, 0.0], [0.0, 8.387, 0.0], [0.0, 0.0, 26.723]], "elements": ["Ba", "Ba", "Ba", "Ba", "O", "O", "O", "O", "Zr", "Zr", "Zr", "Zr", "O", "O", "O", "O", "O", "O", "O", "O", "Ba", "Ba", "Ba", "Ba", "O", "O", "O", "O", "Zr", "Zr", "Zr", "Zr", "O", "O", "O", "O", "O", "O", "O", "O", "Ta", "Ta", "Ta", "Ta", "Ta", "Ta", "Ta", "Ta", "Ta", "Ta", "Ta", "Ta", "Ta", "Ta", "Ta", "Ta", "Ta", "Ta", "Ta", "Ta", "Ta", "Ta", "Ta", "Ta", "Ta", "Ta", "Ta", "Ta", "Ta", "Ta", "Ta", "Ta", "Ta", "Ta", "Ta", "Ta"], "positions_angstrom": [[8.385, 8.383, 5.616], [8.385, 4.19, 5.616], [4.192, 8.383, 5.616], [4.192, 4.19, 5.616], [2.098, 2.1, 5.5], [2.098, 6.294, 5.5], [6.292, 2.1, 5.5], [6.292, 6.294, 5.5], [2.097, 2.097, 7.541], [2.097, 6.29, 7.541], [6.29, 2.097, 7.541], [6.29, 6.29, 7.541], [0.0, 2.097, 7.541], [0.0, 6.29, 7.541], [4.193, 2.097, 7.541], [4.193, 6.29, 7.541], [2.097, 0.0, 7.541], [2.097, 4.193, 7.541], [6.29, 0.0, 7.541], [6.29, 4.193, 7.541], [0.036, 0.034, 9.689], [0.037, 4.175, 9.674], [4.156, 0.018, 9.673], [4.157, 4.16, 9.69], [2.096, 2.097, 9.799], [2.097, 6.292, 9.694], [6.29, 2.098, 9.683], [6.29, 6.29, 9.663], [2.097, 2.097, 12.038], [2.096, 6.291, 11.763], [6.288, 2.096, 11.756], [6.29, 6.291, 11.713], [8.335, 1.586, 11.962], [8.329, 6.743, 11.82], [4.243, 2.607, 11.962], [4.252, 5.837, 11.822], [2.493, -0.059, 11.994], [1.702, 4.253, 11.992], [5.703, 0.019, 11.833], [6.877, 4.174, 11.834], [10.481, 10.485, 14.834], [7.939, 9.659, 14.089], [13.723, 8.468, 13.936], [10.162, 13.074, 14.131], [7.242, 12.499, 13.931], [13.026, 11.309, 14.091], [10.803, 7.895, 14.131], [8.05, 15.165, 14.041], [12.92, 14.189, 14.041], [12.07, 9.44, 16.585], [9.09, 8.585, 16.532], [6.361, 7.676, 16.47], [11.876, 12.383, 16.531], [8.895, 11.529, 16.586], [6.289, 10.484, 16.432], [11.918, 15.098, 16.505], [9.047, 14.256, 16.505], [6.217, 13.29, 16.471], [10.483, 10.484, 18.798], [7.687, 9.552, 18.798], [13.278, 8.62, 18.798], [10.483, 13.279, 18.798], [7.687, 12.348, 18.798], [13.278, 11.416, 18.798], [10.483, 7.688, 18.798], [7.687, 15.143, 18.798], [13.278, 14.211, 18.798], [11.88, 9.552, 21.128], [9.085, 8.62, 21.128], [6.289, 7.688, 21.128], [11.88, 12.348, 21.128], [9.085, 11.416, 21.128], [6.289, 10.484, 21.128], [11.88, 15.143, 21.128], [9.085, 14.211, 21.128], [6.289, 13.279, 21.128]]}, "notes_on_the_results": {"warnings": ["The ceramic's top, from which the height is taken, is at its highest Zr, and 0.32 Å above the bare face's. Of the atoms in its outer 1 Å, 1 of 4 Zr has risen by 0.36 Å and 8 of 8 O have risen by 0.11 to 0.28 Å. The rest have kept their heights within 0.1 Å."]}, "run_times": ["search of a film's placings with PET-MAD (76 atoms): 77 s on 16 vCPUs (AMD EPYC).", "r²SCAN+rVV10 relaxation of a slab, 5 runs (36 to 76 atoms): 60 to 410 s each on 16 vCPUs (AMD EPYC, Intel Xeon).", "r²SCAN+rVV10 levels of a slab (76 atoms): 45 s on 16 vCPUs (AMD EPYC)."]}